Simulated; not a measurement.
{"material": "amorphous SiO₂/largely crystalline HfO₂ with an oxide layer of 75% La and 25% Lu", "family": "dipole layers between amorphous silica and largely crystalline hafnia", "design": {"dopant": "Lu", "codopant": "La", "share": 75}, "added_cations_1e14_per_cm2": {"La": 5.44, "Lu": 1.81}, "method": "Learned potentials made this structure. NEP89 quenched the two films, and PET-MAD relaxed them, and then, with every mass set to 25 u, melted the middle of the stack at 5000 K, held it at 3200 K for 4.5 ps, cooled it to 1400 K in 9 ps and then to 100 K, and relaxed it. r²SCAN at 500 eV (PAW, Γ point, dipole correction) then relaxed it for up to 12 steps, towards 0.12 eV/Å. Atoms tagged 0 stayed where the potentials put them, and those tagged 2 moved as one body. The undoped stacks' and crystalline oxides' values were calculated beforehand in the DFT code, with the same PAW files. A threshold shift is the vacuum step of a blank, which is the same stack with a layer of HfO₂, less this stack's.", "check_against_measurements": "This method missed its check: for six elements, differences between mean shifts were 0.32 V off, where 0.25 was allowed and predicting no change gives 0.44. That supports a large change's direction, and not its size. The other quantities are unchecked. No measured shift was compared for Lu.", "limits": "There is no silicon channel, gate metal or fixed charge, and the layer was put at the interface by hand. The potentials have no explicit long-range electrostatics. PET-MAD's energies favour large dipoles more than r²SCAN's do, so it probably exaggerates differences between layers. The slab's free faces can set its gap. The melt's height is fixed by an assumed volume for each oxide, which the added thickness mostly repeats.", "note": "This is one small glass. Its step scatters from glass to glass by 0.6 to 1.2 V, depending on the layer, so only the mean of many is a prediction. A state's shares are as the DFT code divides it among the atoms, and another division would give other shares.", "zero_of_the_shifts": "The blank only adds HfO₂ to HfO₂, which should shift nothing, yet its vacuum step lies 0.26 ± 0.05 V from that of the stack with no layer, for an unknown cause. So the zero of these shifts is unsure by about that much, and those from the blank were mostly more negative than the measured ones.", "threshold_shift_of_all_cells_V": {"mean": -0.518, "standard_error": 0.065, "cells": 128, "mean_from_the_stack_with_no_layer": -0.254}, "r2SCAN": {"vacuum_step_hafnia_less_silica_eV": -1.481, "slab_gap_eV": 4.155, "highest_filled_state_shares": {"O": 0.93, "Si": 0.07, "Hf": 0.0, "La": 0.0, "Lu": 0.0}, "lowest_empty_state_shares": {"O": 0.54, "Si": 0.03, "Hf": 0.04, "La": 0.35, "Lu": 0.04}, "threshold_shift_V": -0.376, "largest_force_left_eV_per_angstrom": 0.099, "dopants": {"La": {"effective_coordination_number": 5.29, "oxygen_bond_angstrom": 2.409, "share_of_its_oxygens_on_Si": 0.39, "share_of_its_oxygens_on_Hf": 0.57}, "Lu": {"effective_coordination_number": 4.53, "oxygen_bond_angstrom": 2.19, "share_of_its_oxygens_on_Si": 0.67, "share_of_its_oxygens_on_Hf": 0.22}}, "Si_O_Si_bridges": 42, "oxygens_on_one_Si": 11, "O_O_bonds": 0}, "structure_from_the_learned_potentials": {"cell_angstrom": [10.5, 10.5, 29.0], "elements": "O O Si O Si O O O O O Si Si O O O O O O O Si O O Si O O O O O Si O O O O Si O Si O Si O O Si O O O Si O O O Si O Si Si Si Si Si O O O O O O O O O Si Si Si Si O Si O Si Hf O O O Hf Hf O O O O O O Hf Hf O O O O O O O O O O O O O O O Hf Hf O O Hf Hf O O Hf Hf O O O Hf O O Hf Hf Hf O Hf O O O O O Hf O O Hf Hf O Hf O O O O Hf Hf O O Hf Hf O O O O La La La O O O O O La La O La O O Lu Lu", "tags": "00010011011110000011101100110101000001010110010010111111110011111000000011221221212122212111122122222211211112222122112211212112221121111212111211111111111111111111", "positions_angstrom": [[3.497, 2.172, 6.103], [4.709, 10.22, 8.43], [0.591, 2.062, 8.465], [7.494, 2.606, 9.184], [2.102, 1.363, 6.113], [1.678, 7.81, 5.005], [0.788, 2.065, 10.059], [2.829, 3.391, 11.035], [9.574, 1.588, 8.121], [8.629, 0.561, 10.386], [7.185, 4.153, 9.592], [9.681, 5.086, 11.221], [6.199, 4.256, 10.86], [1.025, 2.388, 5.448], [9.637, 4.157, 6.196], [4.038, 8.484, 5.657], [7.383, 0.137, 8.072], [5.687, 0.768, 6.263], [4.531, 7.864, 10.887], [2.333, 4.968, 11.11], [0.769, 5.267, 10.782], [10.448, 8.305, 8.738], [4.576, 1.014, 9.378], [9.666, 3.749, 12.108], [1.365, 6.654, 7.386], [8.922, 6.267, 7.817], [7.839, 8.046, 9.601], [2.295, 7.939, 9.663], [2.509, 8.99, 5.763], [9.247, 6.439, 11.993], [2.26, 10.498, 5.238], [3.128, 1.01, 10.019], [4.19, 7.248, 8.034], [8.236, 1.189, 8.94], [9.948, 6.637, 5.47], [6.011, 10.142, 7.404], [7.526, 5.428, 5.776], [3.744, 7.198, 9.64], [5.747, 3.474, 6.178], [1.973, 1.233, 12.349], [4.978, 2.168, 6.717], [8.655, 4.833, 9.994], [9.685, 1.151, 12.806], [4.911, 2.234, 8.361], [9.001, 5.64, 6.325], [5.003, 7.126, 13.427], [5.216, 6.1, 6.138], [1.629, 1.094, 7.662], [9.753, 2.712, 13.328], [0.963, 3.523, 7.825], [4.368, 8.296, 12.5], [9.002, 7.567, 8.758], [5.66, 0.695, 12.185], [2.144, 1.887, 10.939], [9.088, 7.741, 12.978], [3.363, 5.656, 10.044], [2.876, 8.588, 13.088], [0.612, 2.823, 14.193], [6.573, 4.87, 8.231], [2.074, 9.091, 7.316], [0.492, 0.02, 16.078], [5.641, 0.961, 10.593], [9.008, 9.171, 12.175], [5.018, 1.959, 12.99], [8.648, 0.215, 11.954], [6.244, 4.941, 6.624], [4.938, 7.596, 6.666], [1.471, 7.997, 8.311], [6.199, 8.6, 6.938], [1.042, 6.544, 5.787], [1.518, 5.007, 5.503], [0.704, 3.779, 6.223], [9.888, 8.892, 19.855], [6.37, 0.142, 18.391], [6.372, 6.47, 22.18], [9.872, 3.947, 21.99], [6.394, 3.945, 19.927], [8.122, 5.354, 22.472], [8.118, 9.234, 23.926], [8.079, 7.871, 19.984], [6.372, 3.945, 21.988], [8.061, 1.984, 16.835], [2.872, 6.469, 22.181], [8.0, 6.461, 16.407], [4.621, 5.355, 22.472], [1.12, 0.107, 22.458], [8.125, 6.795, 23.992], [10.232, 2.275, 18.619], [9.871, 1.226, 22.172], [4.626, 7.889, 20.018], [9.712, 10.202, 18.257], [9.773, 7.589, 18.133], [6.369, 5.077, 18.31], [4.619, 9.234, 23.929], [4.622, 6.794, 23.995], [1.101, 10.295, 20.174], [6.369, 9.198, 21.976], [4.62, 3.981, 23.941], [9.872, 6.472, 22.17], [4.62, 1.539, 23.986], [9.872, 9.201, 21.974], [6.372, 7.944, 23.562], [4.678, 6.471, 18.437], [8.128, 10.378, 20.352], [2.872, 9.195, 21.975], [8.022, 6.44, 18.399], [9.792, 3.865, 19.852], [4.55, 10.393, 20.279], [8.578, 3.093, 14.373], [1.12, 5.355, 22.471], [9.872, 7.942, 23.557], [1.122, 3.981, 23.943], [1.121, 1.538, 23.988], [4.915, 2.652, 19.635], [2.872, 7.944, 23.563], [2.871, 1.222, 22.17], [1.154, 4.628, 20.263], [1.112, 6.561, 17.879], [9.872, 2.688, 23.57], [6.371, 2.687, 23.568], [2.892, 10.175, 18.11], [1.12, 0.806, 17.978], [8.12, 3.98, 23.944], [6.34, 7.722, 18.187], [2.87, 3.945, 21.987], [4.647, 5.146, 20.352], [1.07, 7.706, 19.88], [4.62, 0.106, 22.456], [1.117, 6.794, 23.992], [6.371, 1.222, 22.174], [8.238, 1.083, 18.601], [4.411, 1.046, 18.506], [8.121, 1.539, 23.99], [2.794, 8.883, 19.794], [2.907, 7.456, 18.248], [9.802, 5.039, 18.233], [8.168, 5.158, 20.31], [1.12, 9.233, 23.928], [3.017, 3.758, 19.908], [8.121, 0.108, 22.457], [2.558, 2.045, 19.04], [1.377, 5.18, 16.265], [6.349, 9.05, 19.813], [2.871, 2.688, 23.566], [10.453, 7.822, 13.882], [4.597, 6.177, 16.366], [4.731, 1.988, 16.693], [7.971, 2.666, 19.804], [9.491, 8.604, 15.997], [1.846, 0.774, 14.498], [3.466, 4.003, 16.222], [5.101, 9.763, 12.629], [5.629, 4.296, 14.424], [7.868, 7.658, 14.016], [7.231, 0.677, 12.672], [1.724, 2.208, 16.552], [6.571, 2.173, 15.095], [10.13, 3.484, 16.325], [2.849, 5.287, 12.622], [2.054, 6.922, 14.375], [3.164, 4.871, 18.285], [1.083, 7.761, 16.328], [6.292, 6.352, 14.996], [4.857, 4.096, 12.408]]}, "structure_after_r2SCAN": {"cell_angstrom": [10.5, 10.5, 29.0], "elements": "O O Si O Si O O O O O Si Si O O O O O O O Si O O Si O O O O O Si O O O O Si O Si O Si O O Si O O O Si O O O Si O Si Si Si Si Si O O O O O O O O O Si Si Si Si O Si O Si Hf O O O Hf Hf O O O O O O Hf Hf O O O O O O O O O O O O O O O Hf Hf O O Hf Hf O O Hf Hf O O O Hf O O Hf Hf Hf O Hf O O O O O Hf O O Hf Hf O Hf O O O O Hf Hf O O Hf Hf O O O O La La La O O O O O La La O La O O Lu Lu", "tags": "00010011011110000011101100110101000001010110010010111111110011111000000011221221212122212111122122222211211112222122112211212112221121111212111211111111111111111111", "positions_angstrom": [[3.497, 2.172, 6.103], [4.709, 10.22, 8.43], [0.591, 2.062, 8.465], [7.471, 2.583, 9.166], [2.102, 1.363, 6.113], [1.678, 7.81, 5.005], [0.799, 2.055, 10.054], [2.895, 3.345, 10.944], [9.574, 1.588, 8.121], [8.658, 0.515, 10.344], [7.231, 4.139, 9.554], [9.766, 5.01, 11.111], [6.287, 4.265, 10.844], [1.025, 2.388, 5.448], [9.637, 4.157, 6.196], [4.038, 8.484, 5.657], [7.383, 0.137, 8.072], [5.687, 0.768, 6.263], [4.532, 7.874, 10.869], [2.391, 4.918, 11.042], [0.845, 5.215, 10.669], [10.448, 8.305, 8.738], [4.596, 1.008, 9.363], [9.784, 3.678, 12.002], [1.365, 6.654, 7.386], [8.922, 6.267, 7.817], [7.821, 8.045, 9.575], [2.291, 7.899, 9.663], [2.509, 8.99, 5.763], [9.294, 6.374, 11.835], [2.26, 10.498, 5.238], [3.137, 0.963, 9.955], [4.19, 7.248, 8.034], [8.236, 1.189, 8.94], [9.948, 6.637, 5.47], [6.011, 10.142, 7.404], [7.526, 5.428, 5.776], [3.754, 7.19, 9.629], [5.747, 3.474, 6.178], [2.073, 1.171, 12.266], [4.978, 2.168, 6.717], [8.736, 4.743, 9.896], [9.794, 1.066, 12.698], [4.911, 2.234, 8.361], [9.001, 5.64, 6.325], [5.002, 7.115, 13.398], [5.216, 6.1, 6.138], [1.629, 1.094, 7.662], [9.903, 2.625, 13.206], [0.963, 3.523, 7.825], [4.4, 8.295, 12.472], [8.999, 7.576, 8.75], [5.745, 0.642, 12.133], [2.182, 1.856, 10.875], [9.199, 7.642, 12.862], [3.436, 5.634, 10.015], [2.931, 8.635, 13.107], [0.766, 2.708, 14.054], [6.573, 4.87, 8.231], [2.074, 9.091, 7.316], [0.534, -0.222, 15.899], [5.683, 0.939, 10.555], [9.12, 9.095, 12.094], [5.09, 1.892, 12.933], [8.733, 0.133, 11.893], [6.244, 4.941, 6.624], [4.938, 7.596, 6.666], [1.471, 7.997, 8.311], [6.199, 8.6, 6.938], [1.042, 6.544, 5.787], [1.518, 5.007, 5.503], [0.704, 3.779, 6.223], [9.953, 8.581, 19.653], [6.454, -0.159, 18.18], [6.456, 6.15, 21.959], [9.956, 3.627, 21.769], [6.47, 3.636, 19.709], [8.206, 5.035, 22.251], [8.201, 8.914, 23.705], [8.136, 7.562, 19.785], [6.456, 3.626, 21.767], [8.178, 1.648, 16.623], [2.955, 6.149, 21.96], [8.083, 6.195, 16.222], [4.705, 5.036, 22.251], [1.204, -0.213, 22.237], [8.209, 6.475, 23.771], [10.324, 1.952, 18.446], [9.955, 0.906, 21.951], [4.716, 7.578, 19.818], [9.784, 9.875, 18.048], [9.84, 7.26, 17.977], [6.447, 4.757, 18.081], [4.703, 8.915, 23.708], [4.705, 6.474, 23.774], [1.18, 9.994, 19.948], [6.452, 8.878, 21.755], [4.704, 3.661, 23.72], [9.956, 6.152, 21.949], [4.703, 1.219, 23.765], [9.956, 8.881, 21.753], [6.456, 7.624, 23.341], [4.748, 6.164, 18.235], [8.217, 10.069, 20.139], [2.955, 8.876, 21.754], [8.088, 6.134, 18.208], [9.863, 3.549, 19.647], [4.625, 10.082, 20.057], [8.722, 2.995, 14.252], [1.204, 5.035, 22.25], [9.956, 7.623, 23.336], [1.206, 3.661, 23.722], [1.205, 1.218, 23.768], [5.005, 2.339, 19.414], [2.955, 7.624, 23.342], [2.954, 0.902, 21.949], [1.239, 4.329, 20.024], [1.176, 6.254, 17.744], [9.955, 2.368, 23.349], [6.455, 2.368, 23.347], [2.991, 9.865, 17.881], [1.212, 0.494, 17.798], [8.204, 3.661, 23.723], [6.407, 7.425, 17.969], [2.953, 3.625, 21.766], [4.733, 4.836, 20.137], [1.146, 7.413, 19.711], [4.703, -0.214, 22.235], [1.2, 6.474, 23.771], [6.455, 0.902, 21.953], [8.323, 0.771, 18.396], [4.503, 0.753, 18.273], [8.205, 1.219, 23.769], [2.89, 8.588, 19.587], [2.977, 7.128, 18.104], [9.856, 4.72, 18.04], [8.237, 4.85, 20.099], [1.204, 8.914, 23.707], [3.108, 3.438, 19.687], [8.205, -0.211, 22.236], [2.648, 1.717, 18.857], [1.454, 4.94, 16.12], [6.419, 8.747, 19.592], [2.955, 2.368, 23.345], [10.58, 7.646, 13.744], [4.609, 5.972, 16.164], [4.826, 1.729, 16.486], [8.044, 2.366, 19.57], [9.566, 8.336, 15.863], [1.938, 0.463, 14.325], [3.488, 3.706, 15.971], [5.174, 9.728, 12.594], [5.712, 4.204, 14.27], [7.98, 7.567, 13.91], [7.315, 0.592, 12.626], [1.846, 1.91, 16.385], [6.696, 2.085, 14.957], [10.244, 3.188, 16.174], [2.891, 5.208, 12.565], [2.26, 6.807, 14.353], [3.279, 4.532, 18.062], [1.184, 7.526, 16.245], [6.353, 6.216, 14.873], [4.894, 4.008, 12.31]]}, "run_times": ["melt and quench of 2 cells with the learned potential PET-MAD, 64 runs (164 atoms): 2,238 to 6,788 s each on 4 vCPUs (AMD EPYC, Intel Xeon).", "r²SCAN relaxation, 128 runs (164 atoms): 142 to 1,430 s each on 16 vCPUs (AMD EPYC, Intel Xeon).", "HSE06 single point, 4 runs (164 atoms): 454 to 847 s each on 16 vCPUs (AMD EPYC, Intel Xeon)."]}